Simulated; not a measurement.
{"formula": "TiNi6In", "space_group": "P-6m2", "property": "Bader charges", "method": {"name": "r²SCAN, with Bader's analysis of the density", "program": "our DFT code", "known_error": "In our tests on over 100 crystals, our DFT code's and VASP's mean charges of an element differed by 0.01 e in the median, and by about 0.3 e at most, in perchlorates, where our DFT code's match a calculation with all the electrons."}, "notes": ["A Bader charge is not an oxidation state: in a salt it's usually smaller, and in an alloy it also counts how the atoms share the space.", "Our own script averages the atoms' charges, and gives any maximum of the density on a bond between two like atoms of a non-metal or metalloid to those atoms.", "Electrons between the atoms, as in an electride, count as an atom's unless the density has a maximum there."], "caution": "The crystal's structure or ground state is in some doubt; see the notes after the results.", "values": {"mean_charges_e": {"Ti": 1.45, "Ni": -0.34, "In": 0.58}, "mean_basin_volumes_Å3": {"Ti": 9.4, "Ni": 12.2, "In": 13.7}}, "structure": {"cell": {"a": 5.179, "c": 4.141}, "sites": [["Ti", "1a", 0, 0, 0], ["Ni", "3j", 0.509, 0.491, 0], ["Ni", "3k", 0.8289, 0.1711, 0.5], ["In", "1d", "1/3", "2/3", 0.5]], "relaxed_in": "r²SCAN", "starting_structure": "a calculated one from the Alexandria database"}, "ground_state": {"method": "r²SCAN", "program": "our DFT code", "energy_above_hull_meV_per_atom": 85, "magnetic_order": "antiferromagnetic", "kind_of_order_is_decided_in_this_method": false}, "notes_on_the_results": {"notes": ["The remaining notes are on the crystal's structure and ground state.", "Another structure of this formula, one built by analogy with a form of TiNi₆Al, in space group P4/mmm, lies 60 meV per atom below the crystal.", "The magnetic order is undecided, since the lowest states are too close to rank with confidence. Only some starts reach its moments, and DFT often gives such a metal moments that the real one lacks, so this one's may not be real."]}, "run_times": {"this_property": ["Our DFT code, r²SCAN single point with Bader charges (16 atoms, 600 k-points, spin-polarised): 3.2 min on 16 vCPUs (Intel Xeon)."]}}